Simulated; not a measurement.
{"subject": "Segregation of Cl in place of Sc to the coincidence interface of Al3Sc(111) with two sheets of graphene", "series": ["Guests in place of Sc at the coincidence interface of Al3Sc(111) with two sheets of graphene, in which the guest changes", "Cl in place of Sc at the interfaces of Al3Sc (L12), in which the other material or the faces that meet changes"], "method": "Plane-wave PAW r²SCAN+rVV10, at a cutoff of 390 eV, with no spin–orbit coupling, zero-point energy or entropy. The periodic cell has 136 sites and one guest for every 0.87 nm² of the interface, 10.0 Å from its images. Its size is fixed, and its second interface, whose atoms are held, is 15.6 Å away across the Al3Sc. The learned potential PET-MAD proposed forms at the interface from 45 starts. r²SCAN+rVV10 relaxed 7 of those forms, mostly the likeliest to be lowest. The perfect crystal, in a cell of 108 sites, was searched likewise. Throughout, the perfect crystal included, the guest replaces one Sc atom. It may prefer another sort of site, which isn't compared here. A guest beside a vacancy wasn't tried, and a large one may lie lower there. Nor was it tried on the sites of the C or inside that, where it may lie lower. Relaxations ran to 0.015 eV/Å, looser than the program's default, on 4 k-points with a Gaussian smearing of 0.25 eV. Each energy is a single point on 28 k-points, at a smearing of 0.15 eV, with a search for lower electronic states, extrapolated to no smearing. In those the program solves a few k-points and interpolates to the rest, which isn't its default, and the search's trials take a coarser mesh. The other cells' meshes are about as dense. The other methods are such single points on r²SCAN+rVV10's lowest structures, scaled to their own volume of Al3Sc: rev-vdW-DF2 (390 eV, lengths × 1.0035) and RPBE+D4 (390 eV, lengths × 0.9961). Neighbours are an element's atoms up to 1.25 times as far as its nearest. A segregation energy is a form's energy less that of the guest's lowest form in the perfect crystal, so a negative one means that the interface binds it. Whether the guest would dissolve or precipitate isn't tested.", "known_errors": "In our tests on 6 cases at interfaces, twice the area moved the lowest segregation energy by 0.04 eV on average (8% of the mean size, and at most 0.11 eV), and the change in the work of separation by 0.07 eV on average (8% of the mean size, and at most 0.18 eV). Harder searches on other potentials found a form over 0.05 eV lower, in the bulk or at the interface, in none of 20 random cases, and on the faces in 4 of 20. None of those tests had a compound wire or SiO2. ", "lab_check": "Too few measurements could be compared to pass or fail our segregation energies at interfaces. Against the only one, a loosely measured enthalpy at Al's interface with Al₂O₃, r²SCAN bound the guest too weakly, by 57% of the measured size.", "clean_interface": {"method": "r²SCAN+rVV10", "surface_cells_of_wire_and_partner": [3, 16], "angle_between_their_shortest_lattice_vectors_deg": 30.0, "wire_strain_percent": 0, "partner_principal_strains_percent": [1.8, 1.8], "wire_thickness_A": 15.6, "partner_thickness_A": 7.0, "wire_atoms_in_a_full_layer": 12, "wire_atoms_added_at_the_interface": 0, "wires_outer_layers": [{"atoms": 12, "spacing_from_the_partners_first_layer_A": 3.65}], "pairs_across_the_interface": {"Al-C": {"shortest_A": 3.61}, "Sc-C": {"shortest_A": 3.73}}, "work_of_separation_J_m2": 0.34, "work_of_parting_one_layer_within_the_wire_J_m2": 2.62, "found_by": "learned potentials' searches over translations and the number of the wire's formula units, with the lowest forms relaxed in r²SCAN+rVV10. The orientation and termination were chosen, and the interface was kept sharp."}, "in_the_perfect_crystal": [{"form": "in place of Sc", "r²SCAN+rVV10": {"site_without_the_guest": {"neighbours": "12 Al at a mean 2.89 Å", "Voronoi_volume_A3": 17.0}, "guest_to_neighbours_A": {"Al": [2.85, 2.85, 2.85, 2.85, 2.85, 2.85, 2.85, 2.85, 2.85, 2.86, 2.86, 2.86]}, "guest_Voronoi_volume_A3": 16.4, "largest_move_of_the_host_A": 0.04, "guest_Bader_charge_e": -1.08}}], "at_the_interface": [{"form": "off its site, 0.9 Å from the plane, with one Sc site left empty 1.6 Å away", "such_places_per_nm2": 1.16, "r²SCAN+rVV10": {"site_without_the_guest": {"neighbours": "9 Al at a mean 2.88 Å and 10 C at a mean 4.28 Å", "Voronoi_volume_A3": 20.9}, "guest_off_that_site_A": 1.56, "guest_to_neighbours_A": {"Al": [2.32, 2.34], "C": [2.95, 3.04, 3.17, 3.34, 3.46, 3.54, 3.55]}, "guest_Voronoi_volume_A3": 24.0, "largest_move_of_the_host_A": 0.24, "guest_Bader_charge_e": -0.97, "segregation_energy_eV": -2.77}}, {"form": "off its site, 0.9 Å from the plane, with one Sc site left empty 1.5 Å away", "such_places_per_nm2": 1.16, "r²SCAN+rVV10": {"site_without_the_guest": {"neighbours": "9 Al at a mean 2.88 Å and 10 C at a mean 4.28 Å", "Voronoi_volume_A3": 20.9}, "guest_off_that_site_A": 1.53, "guest_to_neighbours_A": {"Al": [2.32, 2.34], "C": [2.96, 3.03, 3.18, 3.32, 3.47, 3.53, 3.56, 3.69]}, "guest_Voronoi_volume_A3": 24.0, "largest_move_of_the_host_A": 0.26, "guest_Bader_charge_e": -0.97, "segregation_energy_eV": -2.77}}, {"form": "off its site, 0.9 Å from the plane, with one Sc site (the roomiest) left empty 1.6 Å away", "such_places_per_nm2": 1.16, "r²SCAN+rVV10": {"site_without_the_guest": {"neighbours": "9 Al at a mean 2.88 Å", "Voronoi_volume_A3": 20.9}, "guest_off_that_site_A": 1.56, "guest_to_neighbours_A": {"Al": [2.33, 2.33], "C": [2.95, 2.99, 3.3, 3.38, 3.45, 3.52, 3.67]}, "guest_Voronoi_volume_A3": 24.1, "largest_move_of_the_host_A": 0.24, "guest_Bader_charge_e": -0.97, "segregation_energy_eV": -2.76}}, {"form": "in place of Sc, 3.4 Å from the plane (the tightest site)", "such_places_per_nm2": 3.47, "r²SCAN+rVV10": {"site_without_the_guest": {"neighbours": "12 Al at a mean 2.92 Å", "Voronoi_volume_A3": 17.5}, "guest_off_that_site_A": 1.18, "guest_to_neighbours_A": {"Al": [2.47, 2.52, 2.58, 2.63, 3.08], "Sc": [2.79]}, "guest_Voronoi_volume_A3": 18.3, "largest_move_of_the_host_A": 0.5, "guest_Bader_charge_e": -1.15, "segregation_energy_eV": -0.68}}], "lowest_form": {"segregation_energy_eV": {"r²SCAN+rVV10": -2.77, "rev-vdW-DF2": -2.23, "RPBE+D4": -2.09}, "agreement": "The methods agree on the sign. In r²SCAN+rVV10, rev-vdW-DF2 and RPBE+D4 the interface binds the guest. They span 0.68 eV, or 25% of the largest."}, "cohesion": {"method": "The cell is parted between its two materials by 13 Å of vacuum, with a dipole correction, and relaxed. The change in the work of separation is the guest's energy on the faces less that in its lowest form at the interface (Rice and Wang's measure), so a positive one strengthens it and a negative one embrittles it. This is ideal brittle parting, with no plasticity, and it matters only as far as the guest gathers there. r²SCAN+rVV10 relaxed 2 of the potential's forms on the faces. The two materials stay joined at the cell's second interface.", "lab_check": "This sort missed its lab check, of the sign of a guest's effect on adhesion. With the guest in the lowest form that counted on either face, r²SCAN (in some cases r²SCAN+rVV10) had the right sign in 12 of 13 cases where it lowers a measured adhesion, and in 6 of 11 where it raises one (3 of 11 before we found values on oxides' faces unsound, and stopped counting them). With the guest kept on the wire's face those were 9 of 13 and 9 of 11. Most of the measurements are loose, and a bare face can be far more reactive than a real one.", "with_the_guest_on_the_face_of_the_wire": {"form": "1.5 Å beyond the outermost plane of the face of Al3Sc, with one Sc site left empty 2.4 Å away", "r²SCAN+rVV10": {"site_without_the_guest": {"neighbours": "9 Al at a mean 2.87 Å"}, "guest_off_that_site_A": 2.35, "guest_to_neighbours_A": {"Al": [2.36, 2.36]}, "largest_move_of_the_host_A": 0.2, "guest_Bader_charge_e": -0.93, "change_in_work_function_eV": -0.05, "segregation_energy_eV": -3.23}, "change_in_work_of_separation_eV_per_guest": {"r²SCAN+rVV10": -0.46, "rev-vdW-DF2": -0.44, "RPBE+D4": -0.42}, "at_this_coverage": {"r²SCAN+rVV10": {"J_m2": -0.09, "percent_of_the_clean_work": -25.1}}, "agreement": "The methods agree on the sign. In r²SCAN+rVV10, rev-vdW-DF2 and RPBE+D4 it lowers the work of this parting, which may not be the easiest. They span 0.04 eV, or 9% of the largest."}, "with_the_guest_on_the_face_of_the_other_material": "No form there counted, so there's no value, though that parting may be the easier one."}, "structure": {"about": "The lowest form at the interface, relaxed in r²SCAN+rVV10, in Å, from the guest outwards. The interface is normal to z.", "cell": [[8.655, 4.997, 0.0], [-8.655, 4.997, 0.0], [0.0, 0.0, 22.606]], "atoms": "Cl 0.00 0.00 0.00; Al 1.51 1.40 -1.08; Al -1.53 1.40 -1.08; C -0.71 0.16 2.86; C 0.01 -1.09 2.84; C 0.01 1.41 2.84; C 1.46 -1.09 2.81; Al -0.01 0.48 -3.37; Al 2.97 -1.28 -1.08; Al -3.00 -1.28 -1.08; C 1.45 1.41 2.81; C 2.18 0.16 2.79; C -2.15 0.16 2.81; C -0.71 -2.33 2.80; Al -0.02 3.79 -0.96; C -0.71 2.66 2.80; Al 1.40 -1.98 -3.25; Al -1.43 -1.98 -3.25; Al 1.51 -3.66 -1.01; Al -1.54 -3.67 -1.01; C -2.87 -1.09 2.79; C -2.15 -2.33 2.78; C 2.18 -2.33 2.78; C -2.87 1.41 2.79; C -2.15 2.66 2.78; C 2.18 2.66 2.78; Sc 2.88 0.48 -3.45; C 0.01 -3.58 2.77; Sc -2.91 0.48 -3.45; C 3.62 0.16 2.77; Al 4.29 1.30 -0.89; Al -4.32 1.31 -0.89; Al 1.41 2.98 -3.41; Al -1.44 2.98 -3.41; C 1.46 -3.58 2.77; C 0.01 3.91 2.77; C 1.46 3.91 2.78; C 3.62 -2.33 2.77; C -4.31 -1.09 2.77; C 4.34 -1.09 2.76; C 3.62 2.66 2.77; C -4.31 1.41 2.77; C 4.34 1.41 2.76; Sc -0.01 -4.52 -3.41; C -5.03 0.16 2.77; Al 4.32 -2.02 -3.39; Al -4.35 -2.02 -3.39; Al 1.43 -0.34 -5.75; Al -1.45 -0.34 -5.75; Sc 5.77 -1.17 -1.07; Sc -5.81 -1.17 -1.07; C 0.71 0.06 6.06; C -0.74 0.06 6.06; Sc -0.01 2.16 -5.76; C 1.43 -1.19 6.06; C -1.46 -1.19 6.06; C 1.43 1.31 6.07; C -1.46 1.31 6.07; Al -0.01 -2.85 -5.73; C 5.78 -1.08 2.75; C 5.78 1.41 2.76; C 0.71 -2.43 6.06; C -0.74 -2.43 6.06; C 0.71 2.56 6.08; C -0.74 2.56 6.08; Al 5.76 0.53 -3.36; Al -5.79 0.53 -3.36; Al 2.86 2.16 -5.77; Al -2.89 2.15 -5.77; C 2.87 -1.19 6.07; C -2.90 -1.18 6.07; C 2.87 1.31 6.08; C -2.90 1.31 6.08; Sc 2.87 -2.83 -5.74; Sc -2.90 -2.83 -5.74; C -6.48 0.16 2.77; C 3.59 0.06 6.08; C 6.51 0.16 2.76; C -3.62 0.06 6.08; Al 4.32 -0.34 -5.76; Al -4.34 -0.34 -5.76; C 1.43 -3.68 6.07; C -1.46 -3.68 6.07; C 1.43 3.81 6.08; C -1.46 3.81 6.08; C 3.59 -2.43 6.08; C -3.62 -2.43 6.08; C 3.59 2.56 6.08; C -3.62 2.56 6.08; C 5.03 0.06 6.08; C -5.06 0.06 6.08; Sc -0.02 -1.18 -8.10; Al 1.42 1.32 -8.11; Al -1.46 1.32 -8.11; C 7.95 0.16 2.76; C 5.76 -1.19 6.08; C 5.76 1.31 6.08; C -5.79 -1.19 6.08; C -5.79 1.31 6.08; Al 2.87 -1.18 -8.11; Al -2.90 -1.18 -8.11; Al -0.01 3.82 -8.11; Al 1.43 -3.67 -8.10; Al -1.46 -3.67 -8.10; Al 7.20 -0.33 -5.75; Al -7.22 -0.33 -5.75; Al 4.32 1.33 -8.11; Al -4.35 1.33 -8.11; Al 1.40 -0.37 9.69; Al -1.43 -0.37 9.69; C 7.92 0.06 6.08; C -7.95 0.06 6.08; Sc 5.76 -1.17 -8.11; Sc -5.79 -1.17 -8.11; Sc -0.01 2.15 9.83; Al -0.01 -2.82 9.69; Al 2.87 2.17 9.68; Al -2.90 2.17 9.68; Al -0.01 0.45 -10.49; Al 4.34 -0.37 9.68; Sc 2.87 -2.85 9.83; Al -4.37 -0.37 9.68; Sc -2.90 -2.85 9.83; Al 1.41 -2.00 -10.49; Al -1.44 -2.00 -10.49; Sc 2.87 0.49 -10.44; Sc -2.90 0.49 -10.44; Al 1.45 3.00 -10.49; Al -1.48 3.00 -10.49; Sc -0.01 -4.51 -10.43; Al 4.34 -2.00 -10.49; Al -4.36 -2.00 -10.49; Al 5.76 0.46 -10.49; Al -5.79 0.46 -10.49; Al 7.17 -0.37 9.68; Al -7.20 -0.37 9.68"}, "run_times": ["r²SCAN+rVV10 stresses of the perfect crystal, for its lattice, in the DFT code (4 atoms): 7 s on 16 vCPUs (AMD EPYC).", "relaxations with the learned potential PET-MAD, which propose the guest's sites, 3 runs (108 to 136 atoms): 102 to 185 s each on 16 vCPUs (AMD EPYC).", "r²SCAN+rVV10 relaxation, 16 runs (108 to 136 atoms): 70 to 735 s each on 8 vCPUs (AMD EPYC, Intel Xeon).", "r²SCAN+rVV10 single point, with a search for lower electronic states, in the DFT code, 2 runs (108 atoms): 269 to 335 s each on 8 vCPUs (AMD EPYC, Intel Xeon).", "rev-vdW-DF2 stresses of the perfect crystal, for its lattice, in the DFT code (4 atoms): 7 s on 16 vCPUs (AMD EPYC).", "rev-vdW-DF2 single point, with a search for lower electronic states, in the DFT code, 2 runs (108 atoms): 260 to 263 s each on 8 vCPUs (Intel Xeon).", "RPBE+D4 stresses of the perfect crystal, for its lattice, in the DFT code (4 atoms): 8 s on 16 vCPUs (AMD EPYC).", "RPBE+D4 single point, with a search for lower electronic states, in the DFT code, 2 runs (108 atoms): 75 to 110 s each on 8 vCPUs (AMD EPYC).", "r²SCAN+rVV10 single point, with a search for lower electronic states, in the DFT code, 2 runs (136 atoms): 21 to 27 s each on one H200.", "r²SCAN+rVV10 single point, with a search for lower electronic states, in the DFT code, 4 runs (136 atoms): 213 to 426 s each on 16 vCPUs (AMD EPYC, Intel Xeon).", "rev-vdW-DF2 single point, with a search for lower electronic states, in the DFT code (136 atoms): 248 s on 16 vCPUs (Intel Xeon).", "rev-vdW-DF2 single point, with a search for lower electronic states, in the DFT code, 2 runs (136 atoms): 15 to 18 s each on one H200.", "RPBE+D4 single point, with a search for lower electronic states, in the DFT code (136 atoms): 388 s on 16 vCPUs (Intel Xeon).", "RPBE+D4 single point, with a search for lower electronic states, in the DFT code, 2 runs (136 atoms): 15 to 17 s each on one H200.", "r²SCAN+rVV10 single point, with a search for lower electronic states, in the DFT code, 2 runs (136 atoms): 30 s each on one H100.", "rev-vdW-DF2 single point, with a search for lower electronic states, in the DFT code, 2 runs (136 atoms): 21 to 27 s each on one H100.", "RPBE+D4 single point, with a search for lower electronic states, in the DFT code, 2 runs (136 atoms): 19 s each on one H100."]}